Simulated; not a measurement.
{"material": "amorphous Ge₂₈Ga₂₆Se₄₆", "family": "selector and phase-change alloys", "design": {"base": "Se", "second": "Ge", "second_percent": 28, "third": "Ga", "third_percent": 26, "fourth": null, "fourth_percent": 0}, "nominal_atomic_percent": {"Ga": 26.0, "Ge": 28.0, "Se": 46.0}, "method": "One cell of this glass, which learned potentials quenched from the melt and DFT then relaxed. One cell's values scatter about the glass's. The melts were cooled under a load, which was chosen to bring six trial glasses near their measured densities. So fast a quench leaves more disorder than a real glass has, and the composition may really crystallise or unmix. VASP then calculated the cells in r²SCAN+rVV10 at one k-point, without spin. A cell counts as relaxed if no force is over 0.15 eV/Å. A learned potential proposes how the ions follow a strain or a field, and directions in which it slides are pinned. That can leave one cell's modulus a fifth too high. The moduli are Voigt's averages, an upper bound. Neighbours are counted within 0.4 Å of the sum of their covalent radii but not across four-membered rings, and their means are over the atoms. The mean bond length averages each kind of bond's median. The formation energy is from the elements' crystals and molecules, whose runs had their own cutoff and k-meshes, with no correction. The electrons' responses are plain r²SCAN's. The spectrum is of independent electrons on a finer mesh, with the empty bands raised by HSE06's shift. Tauc's line is fitted where α is 100,000 to 400,000 per cm. The index is at 1550 nm, from that spectrum alone. The index leaves out the defects' absorption, below the Tauc gap or under 0.25 eV in r²SCAN. A nearly gapless cell's index can be a fifth from the others'.", "check_against_measurements": {"summary": "Against measurements on chalcogenide films and glasses, this method's mean error, and its root-mean-square error in a change, were: density 3% low and 4% (32 cases, and 1 with no value); Young's modulus 14% low and 20% (32 cases); index 7% high and 11% (18 cases); dielectric constant κ 4% high and 24% (8 cases, and 2 with no value); Tauc gap 22% low and 29% (27 cases). Over amorphous materials of all sorts, they were 1% high and 2% for 50 bond lengths, and 1% high and 13% for 53 coordination numbers. Between like materials the Tauc gap did no better than predicting no change. There were too few cases to judge dielectric constant κ. No formation energy or thermal conductivity was compared.", "properties": {"density": {"bar": "met", "least_change_taken_as_resolved": "10%"}, "Young's modulus": {"bar": "missed, with an error in a change of 20%, against a bar of 13% and 44% for predicting no change", "least_change_taken_as_resolved": "22%"}, "refractive index": {"bar": "missed, with an error in a change of 11%, against a bar of 3.5% and 22% for predicting no change", "least_change_taken_as_resolved": "13%"}, "mean bond length": {"bar": "missed, with an error in a change of 2.7% among films, against a bar of 2% and 22% for predicting no change", "least_change_taken_as_resolved": "4%"}, "mean coordination number": {"bar": "missed, with an error in a change of 13% (15% among films), against a bar of 10% and 69% for predicting no change", "least_change_taken_as_resolved": "17%"}}, "failed": {"Tauc gap, between like materials": "an error in a change of 29%, against a bar of 9% and 24% for predicting no change"}}, "atoms_in_the_cell": {"Ga": 26, "Ge": 28, "Se": 46}, "density_g_per_cm3": 4.841, "youngs_modulus_gpa": 44.191, "mean_coordination": 3.3, "mean_bond_length_angstrom": 2.467, "formation_energy_ev_per_atom": -0.323, "static_dielectric_constant": 14.613, "refractive_index": 3.253, "tauc_gap_ev": 0.94, "bulk_modulus_gpa": 31.177, "shear_modulus_gpa": 17.484, "electronic_dielectric_constant": 9.492, "hse06_gap_between_levels_at_gamma_ev": 1.058, "failures": [], "structure_from_the_learned_potential": {"cubic_cell_side_angstrom": 13.706, "positions_angstrom": {"Ga": [[9.046, 1.798, 12.303], [10.166, 4.095, 1.705], [3.834, 5.89, 0.988], [3.187, 2.258, 1.911], [4.914, 1.053, 12.061], [0.08, 5.077, 1.444], [2.038, 12.247, 2.063], [3.118, 7.937, 8.507], [7.426, 7.09, 1.317], [6.284, 8.081, 5.104], [1.532, 12.577, 6.921], [1.251, 0.691, 13.674], [12.212, 3.421, 11.876], [3.399, 8.068, 12.533], [11.839, 11.383, 3.367], [10.161, 1.455, 8.632], [7.582, 9.337, 8.47], [11.119, 7.973, 1.031], [11.489, 13.689, 5.655], [5.652, 12.361, 6.42], [5.814, 13.358, 2.848], [3.444, 5.432, 6.134], [6.048, 5.49, 12.465], [5.051, 9.852, 1.565], [3.502, 1.869, 6.99], [13.377, 7.207, 12.795]], "Ge": [[10.387, 11.701, 13.258], [12.645, 9.598, 6.468], [5.837, 10.747, 13.166], [7.619, 4.768, 6.789], [5.58, 12.806, 8.842], [2.695, 8.817, 6.238], [11.566, 3.932, 6.143], [1.177, 9.155, 9.497], [4.8, 1.294, 9.594], [4.217, 12.328, 12.214], [7.625, 12.562, 10.283], [9.46, 0.861, 2.086], [1.036, 10.552, 5.665], [7.939, 11.907, 12.777], [9.272, 3.249, 5.278], [10.565, 0.422, 13.633], [9.102, 6.753, 7.044], [4.102, 11.248, 9.928], [11.483, 6.349, 6.586], [0.192, 3.174, 7.108], [7.455, 13.435, 0.997], [12.781, 2.727, 9.557], [5.506, 8.913, 11.69], [5.226, 9.026, 9.283], [12.476, 8.938, 8.895], [8.347, 2.93, 2.921], [10.55, 9.519, 10.597], [6.432, 5.87, 8.933]], "Se": [[11.065, 7.436, 12.391], [10.706, 3.823, 8.558], [2.396, 3.332, 5.47], [1.28, 0.798, 2.452], [2.437, 1.455, 9.118], [1.921, 12.096, 13.285], [1.175, 8.928, 11.976], [9.088, 11.275, 8.863], [2.518, 7.072, 4.679], [2.364, 4.593, 2.358], [3.491, 13.451, 5.791], [3.229, 8.235, 1.3], [7.373, 7.532, 12.591], [13.479, 7.547, 1.543], [12.027, 11.179, 11.706], [12.21, 7.855, 4.912], [5.044, 1.898, 3.243], [12.323, 3.87, 2.777], [5.896, 5.669, 5.193], [5.659, 2.533, 7.708], [8.207, 1.262, 10.062], [3.256, 5.569, 8.487], [6.874, 8.893, 2.812], [6.098, 5.043, 1.251], [12.853, 6.606, 8.532], [7.193, 12.59, 4.653], [11.557, 0.074, 3.212], [10.448, 10.295, 1.677], [3.019, 2.263, 13.12], [0.493, 10.667, 3.244], [0.338, 4.877, 12.718], [6.788, 4.197, 10.689], [9.601, 6.557, 2.246], [4.088, 11.555, 3.005], [10.004, 4.026, 12.795], [1.742, 11.6, 9.276], [9.383, 0.936, 6.394], [6.844, 1.805, 13.501], [11.979, 0.429, 9.658], [8.729, 7.292, 9.356], [12.724, 1.533, 13.408], [13.705, 0.734, 6.258], [8.353, 8.872, 6.101], [3.593, 5.635, 12.272], [4.869, 9.854, 5.909], [10.977, 11.242, 5.675]]}}, "structure_relaxed_by_dft": {"cubic_cell_side_angstrom": 13.689, "positions_angstrom": {"Ga": [[8.973, 1.872, 12.296], [10.164, 4.141, 1.742], [3.915, 5.842, 0.961], [3.196, 2.21, 1.936], [4.906, 0.718, 12.125], [0.147, 5.176, 1.475], [1.826, 12.295, 2.102], [3.129, 7.925, 8.438], [7.469, 7.124, 1.29], [6.281, 8.06, 5.012], [1.58, 12.549, 7.016], [1.009, 0.677, 0.156], [12.13, 3.627, 11.932], [3.471, 7.997, 12.411], [11.851, 11.39, 3.33], [10.086, 1.446, 8.637], [7.58, 9.271, 8.389], [11.147, 8.025, 1.028], [11.445, 13.612, 5.656], [5.654, 12.349, 6.398], [5.78, 13.256, 2.801], [3.481, 5.412, 6.02], [6.157, 5.444, 12.42], [5.087, 9.855, 1.425], [3.544, 1.885, 6.91], [13.414, 7.301, 12.752]], "Ge": [[10.497, 11.798, 13.159], [12.625, 9.556, 6.505], [5.88, 10.745, 13.007], [7.686, 4.697, 6.728], [5.605, 12.804, 8.824], [2.742, 8.81, 6.184], [11.654, 3.811, 6.303], [1.18, 9.138, 9.422], [4.807, 1.336, 9.641], [3.962, 12.114, 12.357], [7.623, 12.49, 10.268], [9.433, 0.866, 2.054], [1.034, 10.543, 5.773], [8.013, 11.82, 12.702], [9.41, 3.25, 5.28], [10.574, 0.547, 13.587], [9.148, 6.692, 6.985], [4.186, 11.242, 9.986], [11.537, 6.25, 6.632], [0.371, 3.016, 7.336], [7.471, 13.333, 0.967], [12.634, 2.9, 9.632], [5.574, 8.858, 11.581], [5.223, 9.068, 9.176], [12.411, 8.949, 8.93], [8.354, 2.935, 2.986], [10.452, 9.584, 10.533], [6.38, 5.718, 8.824]], "Se": [[11.088, 7.498, 12.368], [10.476, 3.838, 8.6], [2.51, 3.33, 5.334], [1.266, 0.915, 2.641], [2.406, 1.429, 9.03], [0.805, 12.031, 13.673], [1.276, 8.969, 11.892], [9.053, 11.238, 8.741], [2.639, 7.122, 4.559], [2.428, 4.606, 2.349], [3.475, 13.396, 5.766], [3.294, 8.191, 1.19], [7.473, 7.506, 12.538], [13.523, 7.66, 1.51], [12.04, 11.204, 11.539], [12.335, 7.764, 4.981], [5.117, 1.827, 3.208], [12.339, 4.028, 2.83], [5.958, 5.638, 5.13], [5.685, 2.524, 7.699], [8.14, 1.212, 10.073], [3.179, 5.555, 8.384], [6.888, 8.94, 2.758], [6.202, 5.031, 1.231], [12.728, 6.575, 8.684], [7.189, 12.553, 4.622], [11.554, 0.109, 3.197], [10.452, 10.369, 1.61], [2.951, 2.038, 13.176], [0.491, 10.632, 3.388], [0.375, 4.96, 12.729], [6.822, 4.123, 10.629], [9.629, 6.606, 2.267], [3.993, 11.56, 2.801], [9.883, 4.149, 12.817], [1.778, 11.589, 9.334], [9.337, 0.919, 6.385], [6.803, 1.754, 13.518], [11.888, 0.572, 9.841], [8.734, 7.255, 9.297], [12.609, 1.84, 13.577], [13.63, 0.633, 6.391], [8.37, 8.792, 6.039], [3.693, 5.549, 12.235], [4.863, 9.906, 5.712], [10.954, 11.168, 5.613]]}}, "run_times": ["melt and quench on a learned NEP in LAMMPS, and an anneal on PET-MAD-S 1.6, 6 runs (100 atoms): 1,134 to 1,376 s each on 4 vCPUs (AMD EPYC).", "r²SCAN+rVV10 relaxation in VASP, 6 runs (100 atoms): 619 to 1,155 s each on 16 vCPUs (AMD EPYC, Intel Xeon).", "r²SCAN response to a field in VASP, 3 runs (100 atoms): 1,543 to 2,478 s each on 16 vCPUs (AMD EPYC).", "r²SCAN+rVV10 force constants in VASP, 3 runs (100 atoms): 629 to 851 s each on 16 vCPUs (AMD EPYC).", "r²SCAN+rVV10 elastic constants in VASP, 6 runs (100 atoms): 654 to 1,110 s each on 16 vCPUs (AMD EPYC, Intel Xeon).", "HSE06 levels in VASP, 4 runs (100 atoms): 163 to 248 s each on 16 vCPUs (AMD EPYC).", "r²SCAN optical spectrum in VASP, 4 runs (100 atoms): 408 to 482 s each on 16 vCPUs (AMD EPYC, Intel Xeon).", "r²SCAN response to a field in VASP, with no result: 8,606 s on 16 vCPUs (AMD EPYC)."]}